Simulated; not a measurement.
{"formula": "Ra2Po3", "space_group": "P-1", "property": "refractive index and optical absorption", "method": {"name": "r²SCAN+rVV10 by independent particles, moved to HSE06's gap, without excitons, local fields, phonons or spin–orbit coupling", "program": "dft", "known_error": "In our tests on 54 crystals with direct gaps over 1.2 eV, it missed the refractive index measured below the gap by 3% on average, while Abbe numbers were about a quarter too high, and absorption near the edge was often only half the measured."}, "notes": ["If p, d or f levels of Po form a band edge, spin–orbit coupling mixes them, which can brighten a weak or forbidden transition, though not one that parity forbids, and can shrink the spread between polarisations.", "The onsets share the error of HSE06's gap. We have no test against measurement on compounds of Po or At, and in our tests on 56 of Tl, Pb or Bi, HSE06 without spin–orbit coupling missed the measured gap by 0.5 eV on average, and was usually too wide.", "Coordinates of k are in the reciprocal axes of the conventional cell.", "The remaining notes are on the crystal's structure and ground state.", "Nearly all the compounds of Po and Ra from which the hull is built are copies of like elements' compounds, so a missing competing phase is likelier than usual.", "The ground state's two gaps alone don't show whether spin–orbit coupling has inverted the bands.", "Without spin–orbit coupling, the gap in r²SCAN+rVV10 of a compound of Pb, Bi or Po can be far wider than the real one, as it is in PbTe and Bi₂Te₃.", "With spin–orbit coupling a gap in r²SCAN+rVV10 is usually too narrow, unless the bands are inverted, so it needn't be nearer the real one than the gap without."], "caution": "Some of these results are doubtful; see the notes after them.", "values": {"refractive_index_at_long_wavelengths": 3.11, "electronic_permittivity": 10.5, "refractive_index_at_589_nm": 2.73, "refractive_index_at_589_nm_by_polarisation": {"at 53° from b": 2.73, "at 29° from c": 2.73, "at 50° from b": 2.74}, "birefringence_at_long_wavelengths": 1.867, "birefringence_at_589_nm": 0.014, "abbe_number": null, "onset_of_direct_absorption_at_1_per_μm_eV": 1.39, "onset_above_band_gap_eV": 0.31, "onset_of_direct_absorption_at_10_per_μm_eV": 1.55, "direct_absorption_at_589_nm_per_μm": 40, "efficiency_of_an_ideal_solar_cell_0.5_μm_thick_by_direct_absorption_percent": 24.3}, "structure": {"cell": {"a": 5.787, "b": 5.893, "c": 7.476, "alpha": 79.66, "beta": 78.68, "gamma": 72.06}, "sites": [["Ra", "2i", 0.3104, 0.3044, 0.226], ["Po", "1a", 0, 0, 0], ["Po", "2i", 0.3157, 0.3139, 0.7111]], "relaxed_in": "r²SCAN+rVV10", "starting_structure": "a guess, made by putting other elements into another crystal's structure, with its cell estimated from like compounds, by learned potentials and a fit to DFT's volumes"}, "ground_state": {"method": "r²SCAN+rVV10", "program": "dft", "energy_above_hull_meV_per_atom": 68, "magnetic_order": "none"}, "notes_on_the_results": {"notes": ["Every transition is moved up by 0.30 eV, which makes the least direct gap 1.24 eV, as in HSE06. The band gap in HSE06 is 1.08 eV, and without phonons nothing is absorbed between the two.", "The transition across r²SCAN+rVV10's least direct gap, at the zone-boundary point k = (0.5, 0, 0), is forbidden or nearly so: its Kane energy 2|p|²/m is under 0.01 eV. The first transition at that point whose mean Kane energy is 1 eV or more lies 0.31 eV higher.", "Some polarisation reaches 1 per μm at 1.31 eV, and at 2.14 eV all of them do, a spread of 0.82 eV. The first polarisation lies at 51° from b and the last at 52° from b, 89° apart.", "Up to 8 eV, the mean ε₂, smoothed by 0.1 eV, has peaks of 20 at 1.8 eV and 8.2 at 4.2 eV.", "Light of 589 nm lies above the direct gap, so the index there is the real part of a complex one, which we haven't tested and which can change fast with the wavelength. The mean index doesn't rise from 656 nm to 486, where it is 3.58 and 2.38, so it has no Abbe number.", "The mean indices, the absorption, its onsets and the efficiency are from n and k averaged over the three principal polarisations, whose permittivities are the eigenvalues of the complex tensor. The electronic permittivity is the mean of those eigenvalues in the static limit, and so needn't be the mean index squared. At 589 nm the three polarisations have indices of 2.73, 2.73 and 2.74, and coefficients 4πk/λ of 115, 3.1 and 0.91 per μm. The onsets that are given for single polarisations are for linear ones, which needn't be these. Where the polarisations differ much, a real film or powder can be far from their mean, depending on its grains' size and orientation. Strong transitions at lower photon energies push at least one polarisation's ε₁ near or below zero there. Local fields and those transitions' lifetimes would move and weaken that resonance, so the values at this wavelength are only rough.", "Sunlight (AM1.5G) offers 44.7 mA/cm² above the band gap of 1.08 eV, of which a film 500 nm thick on a mirror, with no reflection at its front, absorbs 34.0 by direct transitions. With only the radiative loss of a perfect absorber with that gap, a film's efficiency would be 24.3%.", "Spin–orbit coupling, which is left out, narrows the least direct gap by 0.25 eV, and may move the onsets by as much.", "The remaining notes are on the crystal's structure and ground state.", "Another structure of this formula, one built by analogy with a form of Sr₂Bi₃, in space group Pnna, lies 10 meV per atom below the crystal."]}, "run_times": {"this_property": ["HSE06 single point with band energies (5 atoms, 75 k-points, bands at 9 k-points): 23 s on 32 vCPUs (Intel Xeon).", "r²SCAN+rVV10 single point with independent-particle optics, 2 runs (5 atoms, 140 k-points): 54 s (1 k-point for the optics, 21 empty bands) and 33 min (49 empty bands, k·p interpolation between the k-points) on 4 vCPUs (Intel Xeon).", "Together these used 2.5 vCPU-hours."]}}